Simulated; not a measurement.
{"formula": "ScPd2Si", "space_group": "Pnma", "property": "plasma frequency and Fermi velocity", "method": {"name": "r²SCAN", "program": "The DFT code and BoltzTraP2 26.3.1", "known_error": "In our tests on 28 metals, its plasma frequencies missed the measured ones by 13% in the median and were mostly too high, most of all in the magnets Fe and FeSn, at 1.7 and 2.6 times the measured."}, "notes": ["BoltzTraP2 interpolated the bands from 931 irreducible k-points. The sums over the Fermi surface are at 300 K, without spin–orbit coupling. The plasma frequency is Drude's, unscreened. All electrons are taken to have one mean free path λ, which isn't calculated. Correlations that make electrons heavier are left out."], "caution": "The crystal's structure or ground state is in some doubt; see the notes after the results.", "values": {"plasma_frequency_eV": 2.58, "rms_fermi_velocity_1e5_m_per_s": 3.24, "resistivity_times_mean_free_path_1e-16_ohm_m2": 25.6, "lowest_plasma_frequency_eV": 2.15, "highest_plasma_frequency_eV": 3.16, "resistivity_times_mean_free_path_along_best_axis_1e-16_ohm_m2": 17.6, "resistivity_times_mean_free_path_along_worst_axis_1e-16_ohm_m2": 35.8}, "structure": {"cell": {"a": 7.022, "b": 6.937, "c": 5.265}, "sites": [["Sc", "4c", 0.0272, 0.25, 0.1356], ["Pd", "8d", 0.1806, 0.0518, 0.5972], ["Si", "4c", 0.3808, 0.25, 0.8684]], "relaxed_in": "r²SCAN", "starting_structure": "a calculated one from the Open Quantum Materials Database"}, "ground_state": {"method": "r²SCAN", "program": "dft", "energy_above_hull_meV_per_atom": 0, "magnetic_order": "none"}, "notes_on_the_results": {"notes": ["The plasma frequency is 3.16 eV along b, 2.31 along c and 2.15 along a, with a root mean square of 2.58. On their own k-mesh, these sums have 0.39 states per eV and atom at the Fermi level.", "The resistivity times λ is 17.6 × 10⁻¹⁶ Ω m² along b, 30.5 along c and 35.8 along a, with a harmonic mean of 25.6.", "The remaining notes are on the crystal's structure and ground state.", "Learned potentials relaxed some other structures of this formula and put them higher, and DFT didn't calculate them, so one may still be lower."]}, "run_times": {"this_property": ["r²SCAN single point with band energies, 8 runs (16 atoms, 160 k-points): from 11 s (bands at 63 k-points) to 37 s (bands at 465 k-points) on 16 vCPUs (AMD EPYC), summing to 3.1 min.", "BoltzTraP2, band interpolation and Boltzmann transport, 4 runs (16 atoms, 8 bands): from 3 s (63 irreducible k-points) to 6 s (931 irreducible k-points) on 4 vCPUs (AMD EPYC), summing to 17 s.", "Together these used 50 vCPU-minutes."]}}